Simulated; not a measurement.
{"material": "amorphous SiO₂/largely crystalline HfO₂ with an oxide layer of 75% Ba and 25% W", "family": "dipole layers between amorphous silica and largely crystalline hafnia", "design": {"dopant": "W", "codopant": "Ba", "share": 75}, "added_cations_1e14_per_cm2": {"Ba": 5.44, "W": 1.81}, "method": "Learned potentials made this structure. NEP89 quenched the two films, and PET-MAD relaxed them, and then, with every mass set to 25 u, melted the middle of the stack at 5000 K, held it at 3200 K for 4.5 ps, cooled it to 1400 K in 9 ps and then to 100 K, and relaxed it. r²SCAN at 500 eV (PAW, Γ point, dipole correction) then relaxed it for up to 12 steps, towards 0.12 eV/Å. Atoms tagged 0 stayed where the potentials put them, and those tagged 2 moved as one body. The undoped stacks' and crystalline oxides' values were calculated beforehand in the DFT code, with the same PAW files. A threshold shift is the vacuum step of a blank, which is the same stack with a layer of HfO₂, less this stack's.", "check_against_measurements": "This method missed its check: for six elements, differences between mean shifts were 0.32 V off, where 0.25 was allowed and predicting no change gives 0.44. That supports a large change's direction, and not its size. The other quantities are unchecked. No measured shift was compared for Ba. No measured shift was compared for W.", "limits": "There is no silicon channel, gate metal or fixed charge, and the layer was put at the interface by hand. The potentials have no explicit long-range electrostatics. PET-MAD's energies favour large dipoles more than r²SCAN's do, so it probably exaggerates differences between layers. The slab's free faces can set its gap. The melt's height is fixed by an assumed volume for each oxide, which the added thickness mostly repeats.", "note": "This is one small glass. Its step scatters from glass to glass by 0.6 to 1.2 V, depending on the layer, so only the mean of many is a prediction. A state's shares are as the DFT code divides it among the atoms, and another division would give other shares.", "zero_of_the_shifts": "The blank only adds HfO₂ to HfO₂, which should shift nothing, yet its vacuum step lies 0.26 ± 0.05 V from that of the stack with no layer, for an unknown cause. So the zero of these shifts is unsure by about that much, and those from the blank were mostly more negative than the measured ones.", "threshold_shift_of_all_cells_V": {"mean": -1.109, "standard_error": 0.077, "cells": 126, "mean_from_the_stack_with_no_layer": -0.844}, "r2SCAN": {"vacuum_step_hafnia_less_silica_eV": -0.537, "slab_gap_eV": 3.234, "highest_filled_state_shares": {"Si": 0.01, "O": 0.96, "Hf": 0.02, "Ba": 0.01, "W": 0.0}, "lowest_empty_state_shares": {"Si": 0.0, "O": 0.38, "Hf": 0.12, "Ba": 0.0, "W": 0.5}, "threshold_shift_V": -0.729, "largest_force_left_eV_per_angstrom": 0.119, "dopants": {"Ba": {"effective_coordination_number": 5.45, "oxygen_bond_angstrom": 2.712, "share_of_its_oxygens_on_Si": 0.62, "share_of_its_oxygens_on_Hf": 0.54}, "W": {"effective_coordination_number": 4.27, "oxygen_bond_angstrom": 1.815, "share_of_its_oxygens_on_Si": 0.0, "share_of_its_oxygens_on_Hf": 0.67}}, "Si_O_Si_bridges": 42, "oxygens_on_one_Si": 12, "O_O_bonds": 0}, "structure_from_the_learned_potentials": {"cell_angstrom": [10.5, 10.5, 30.0], "elements": "Si O Si O O O O O O Si O O Si O O O Si O O O Si O O O Si O O O O O Si O Si Si Si Si Si Si O O O O O Si Si O O O Si O O Si O Si Si O O Si O Si O O O O Si O O O O O Si O O O O Hf O O O O Hf O O Hf O Hf Hf O O O O O Hf O Hf O Hf O Hf Hf Hf O Hf O Hf O Hf O Hf O O Hf O O Hf O Hf O O O O O O Hf Hf Hf Hf O O O O Hf O O O O O O O O O Hf O O O Ba O O Ba Ba O O O O O Ba Ba O O O O W Ba W", "tags": "11010110011110111000000011111010111100011100100100101001100110111001000112222112122212121111211211121212221122211211221112111221122222221111221211111111111111111111", "positions_angstrom": [[8.293, 2.694, 11.681], [8.464, 1.823, 12.985], [9.562, 9.841, 6.531], [1.567, 6.304, 13.734], [8.583, 8.67, 5.923], [1.164, 4.235, 12.14], [0.854, 1.618, 12.0], [3.155, 3.699, 8.086], [9.185, 4.072, 5.826], [4.08, 5.826, 11.432], [2.156, 0.092, 10.311], [0.283, 9.432, 11.739], [7.695, 7.586, 9.695], [2.905, 9.26, 7.818], [4.244, 9.224, 9.92], [5.973, 3.757, 9.782], [2.685, 9.311, 9.434], [1.441, 1.63, 7.521], [7.373, 2.01, 6.005], [2.531, 6.176, 7.536], [7.741, 3.559, 6.457], [5.068, 5.57, 7.815], [2.299, 7.861, 5.595], [6.284, 1.317, 8.277], [1.488, 0.116, 11.817], [1.462, 2.941, 9.829], [9.166, 8.204, 10.123], [5.689, 5.844, 11.318], [4.766, 9.908, 15.126], [8.574, 0.166, 7.548], [5.203, 8.676, 14.136], [7.752, 3.458, 8.113], [4.99, 8.555, 11.186], [6.872, 2.553, 9.153], [6.762, 4.902, 10.662], [5.531, 6.809, 17.329], [7.122, 0.737, 7.02], [2.515, 6.272, 5.918], [0.587, 4.054, 7.541], [2.382, 10.409, 13.104], [4.838, 8.31, 17.42], [3.447, 5.465, 9.968], [2.121, 0.061, 5.617], [1.067, 1.28, 5.952], [0.482, 5.636, 12.747], [4.037, 5.784, 5.441], [10.129, 0.573, 5.618], [1.496, 8.204, 9.76], [3.575, 5.255, 8.37], [0.416, 9.106, 7.042], [7.444, 4.077, 11.874], [7.108, 8.424, 6.622], [9.615, 3.206, 10.89], [5.492, 5.781, 6.255], [1.964, 9.177, 6.492], [6.566, 8.282, 10.687], [5.216, 9.42, 12.558], [1.657, 3.068, 8.258], [7.347, 8.009, 8.181], [0.666, 3.027, 11.202], [7.728, 5.964, 9.868], [6.373, 9.893, 6.462], [3.889, 7.432, 11.584], [3.764, 4.933, 12.704], [0.203, 8.098, 10.746], [0.985, 2.749, 5.243], [1.237, 5.369, 5.37], [7.552, 1.839, 10.454], [6.233, 7.219, 5.989], [6.572, 4.59, 5.929], [0.334, 4.105, 5.941], [4.075, 7.546, 14.27], [0.734, 1.498, 21.16], [2.389, 8.169, 22.936], [0.626, 3.236, 24.751], [4.138, 7.055, 23.223], [5.883, 5.649, 22.737], [2.388, 7.47, 19.381], [2.362, 6.349, 16.255], [7.642, 0.429, 24.688], [4.217, 8.264, 19.533], [4.134, 3.24, 24.749], [0.632, 0.426, 24.694], [4.131, 1.804, 23.225], [4.176, 1.637, 21.027], [0.638, 7.052, 23.229], [2.276, 5.55, 20.55], [7.629, 3.238, 24.747], [6.249, 3.702, 19.558], [9.642, 5.179, 13.454], [0.584, 6.961, 21.107], [3.948, 9.524, 21.122], [9.38, 4.388, 24.324], [5.123, 5.746, 16.191], [5.553, 5.266, 20.65], [2.376, 0.392, 22.739], [9.574, 0.51, 20.54], [7.597, 1.274, 21.03], [5.268, 0.044, 17.093], [2.38, 4.387, 24.324], [0.49, 8.24, 19.388], [5.881, 2.92, 22.929], [3.292, 5.614, 14.647], [4.13, 5.679, 24.69], [0.628, 1.802, 23.222], [4.144, 8.487, 24.751], [9.631, 5.317, 20.69], [1.758, 4.904, 18.68], [5.883, 4.389, 24.318], [7.637, 8.488, 24.749], [5.888, 8.172, 22.928], [7.858, 7.783, 19.279], [7.24, 0.234, 16.097], [9.381, 5.648, 22.744], [0.784, 6.003, 17.346], [9.203, 9.03, 20.307], [9.391, 9.64, 24.32], [9.391, 8.17, 22.936], [3.851, 4.331, 20.545], [4.215, 6.843, 21.132], [5.115, 6.305, 18.872], [0.642, 8.485, 24.757], [7.558, 6.451, 20.838], [5.719, 0.354, 20.538], [2.572, 0.449, 20.667], [7.633, 1.804, 23.218], [5.89, 9.637, 24.319], [1.02, 10.125, 19.622], [6.278, 8.952, 19.852], [5.885, 0.395, 22.737], [7.629, 5.681, 24.696], [7.637, 7.055, 23.224], [4.134, 0.429, 24.693], [2.379, 2.916, 22.939], [9.386, 0.395, 22.733], [2.374, 5.644, 22.741], [4.028, 10.344, 18.846], [7.652, 3.207, 17.181], [6.31, 1.159, 18.684], [0.582, 8.042, 17.415], [0.632, 5.677, 24.701], [2.389, 9.638, 24.325], [8.686, 9.137, 17.864], [9.38, 2.922, 22.931], [8.77, 3.786, 19.759], [7.899, 5.961, 15.088], [0.75, 4.37, 21.053], [4.402, 1.59, 16.491], [4.067, 1.789, 13.973], [1.85, 8.749, 15.168], [9.288, 8.938, 14.988], [9.631, 6.565, 19.027], [6.71, 8.173, 14.268], [10.046, 4.997, 16.312], [7.141, 6.989, 17.514], [3.936, 3.714, 17.739], [0.076, 3.06, 14.895], [10.182, 0.712, 16.234], [0.24, 6.699, 11.513], [2.878, 3.737, 15.135], [9.023, 1.35, 18.809], [7.654, 2.649, 18.808], [8.067, 9.79, 12.691], [8.876, 10.024, 16.336]]}, "structure_after_r2SCAN": {"cell_angstrom": [10.5, 10.5, 30.0], "elements": "Si O Si O O O O O O Si O O Si O O O Si O O O Si O O O Si O O O O O Si O Si Si Si Si Si Si O O O O O Si Si O O O Si O O Si O Si Si O O Si O Si O O O O Si O O O O O Si O O O O Hf O O O O Hf O O Hf O Hf Hf O O O O O Hf O Hf O Hf O Hf Hf Hf O Hf O Hf O Hf O Hf O O Hf O O Hf O Hf O O O O O O Hf Hf Hf Hf O O O O Hf O O O O O O O O O Hf O O O Ba O O Ba Ba O O O O O Ba Ba O O O O W Ba W", "tags": "11010110011110111000000011111010111100011100100100101001100110111001000112222112122212121111211211121212221122211211221112111221122222221111221211111111111111111111", "positions_angstrom": [[8.293, 2.68, 11.662], [8.479, 1.828, 12.974], [9.562, 9.841, 6.531], [1.499, 6.38, 13.736], [8.583, 8.67, 5.923], [1.076, 4.434, 12.021], [0.982, 1.787, 12.053], [3.155, 3.699, 8.086], [9.185, 4.072, 5.826], [4.07, 5.847, 11.426], [2.119, 0.206, 10.261], [0.171, 9.653, 11.635], [7.664, 7.614, 9.702], [2.905, 9.26, 7.818], [4.201, 9.314, 9.922], [5.969, 3.771, 9.776], [2.649, 9.394, 9.429], [1.441, 1.63, 7.521], [7.373, 2.01, 6.005], [2.531, 6.176, 7.536], [7.741, 3.559, 6.457], [5.068, 5.57, 7.815], [2.299, 7.861, 5.595], [6.284, 1.317, 8.277], [1.455, 0.231, 11.776], [1.471, 2.988, 9.824], [9.107, 8.296, 10.092], [5.684, 5.828, 11.369], [4.718, 9.948, 15.056], [8.574, 0.166, 7.548], [5.131, 8.709, 14.079], [7.752, 3.458, 8.113], [4.952, 8.606, 11.159], [6.862, 2.559, 9.153], [6.755, 4.913, 10.673], [5.275, 6.917, 17.233], [7.122, 0.737, 7.02], [2.515, 6.272, 5.918], [0.587, 4.054, 7.541], [2.33, 10.384, 13.041], [4.466, 8.361, 17.307], [3.46, 5.467, 9.958], [2.121, 0.061, 5.617], [1.067, 1.28, 5.952], [0.393, 5.778, 12.737], [4.037, 5.784, 5.441], [10.129, 0.573, 5.618], [1.442, 8.312, 9.759], [3.575, 5.255, 8.37], [0.416, 9.106, 7.042], [7.454, 4.064, 11.855], [7.108, 8.424, 6.622], [9.612, 3.152, 10.849], [5.492, 5.781, 6.255], [1.964, 9.177, 6.492], [6.514, 8.301, 10.659], [5.164, 9.474, 12.518], [1.657, 3.068, 8.258], [7.347, 8.009, 8.181], [0.668, 3.136, 11.186], [7.71, 5.996, 9.892], [6.373, 9.893, 6.462], [3.879, 7.453, 11.517], [3.699, 4.96, 12.683], [0.133, 8.26, 10.729], [0.985, 2.749, 5.243], [1.237, 5.369, 5.37], [7.523, 1.832, 10.453], [6.233, 7.219, 5.989], [6.572, 4.59, 5.929], [0.334, 4.105, 5.941], [3.991, 7.592, 14.209], [0.439, 1.554, 21.057], [2.093, 8.231, 22.838], [0.33, 3.297, 24.653], [3.842, 7.117, 23.125], [5.588, 5.71, 22.639], [2.072, 7.514, 19.288], [2.285, 6.342, 16.233], [7.346, 0.49, 24.59], [3.894, 8.317, 19.436], [3.838, 3.301, 24.652], [0.337, 0.488, 24.596], [3.836, 1.866, 23.127], [3.856, 1.688, 20.919], [0.342, 7.114, 23.132], [2.0, 5.607, 20.464], [7.334, 3.3, 24.649], [5.998, 3.785, 19.514], [9.549, 5.294, 13.408], [0.282, 7.033, 20.997], [3.668, 9.58, 21.038], [9.085, 4.45, 24.226], [4.977, 5.797, 16.108], [5.283, 5.351, 20.569], [2.081, 0.454, 22.642], [9.281, 0.546, 20.462], [7.297, 1.365, 20.932], [4.996, 0.068, 17.062], [2.084, 4.449, 24.227], [0.149, 8.296, 19.232], [5.586, 2.982, 22.832], [3.222, 5.644, 14.625], [3.835, 5.741, 24.593], [0.332, 1.864, 23.124], [3.849, 8.549, 24.653], [9.339, 5.386, 20.594], [1.59, 4.9, 18.607], [5.587, 4.451, 24.221], [7.342, 8.55, 24.651], [5.593, 8.234, 22.83], [7.572, 7.885, 19.226], [7.058, 0.217, 16.269], [9.085, 5.71, 22.646], [0.669, 6.019, 17.263], [8.871, 9.078, 20.313], [9.095, 9.702, 24.222], [9.096, 8.232, 22.838], [3.596, 4.41, 20.491], [3.935, 6.921, 21.027], [4.885, 6.388, 18.768], [0.347, 8.547, 24.659], [7.272, 6.531, 20.751], [5.411, 0.424, 20.472], [2.268, 0.483, 20.559], [7.338, 1.866, 23.12], [5.595, 9.699, 24.222], [0.677, 10.168, 19.542], [5.974, 9.064, 19.679], [5.59, 0.457, 22.639], [7.333, 5.742, 24.599], [7.342, 7.117, 23.126], [3.839, 0.49, 24.595], [2.083, 2.978, 22.841], [9.091, 0.457, 22.635], [2.079, 5.706, 22.643], [3.662, 10.38, 18.762], [7.33, 3.276, 17.123], [5.937, 1.275, 18.632], [0.456, 8.028, 17.273], [0.336, 5.739, 24.604], [2.094, 9.699, 24.227], [8.786, 9.108, 17.911], [9.084, 2.984, 22.833], [8.535, 3.802, 19.653], [7.782, 5.992, 15.128], [0.454, 4.447, 20.941], [4.052, 1.548, 16.428], [3.941, 1.82, 13.9], [1.816, 8.786, 15.166], [9.131, 9.104, 15.04], [9.337, 6.608, 18.918], [6.627, 8.166, 14.185], [9.928, 5.014, 16.23], [6.865, 7.243, 17.391], [3.754, 3.713, 17.711], [0.031, 3.11, 14.801], [9.992, 0.885, 16.247], [0.152, 6.926, 11.588], [2.762, 3.767, 15.066], [8.654, 1.314, 18.695], [7.367, 2.703, 18.748], [8.016, 9.778, 12.7], [8.755, 10.14, 16.432]]}, "run_times": ["melt and quench of 2 cells with the learned potential PET-MAD, 64 runs (164 atoms): 1,806 to 5,911 s each on 4 vCPUs (AMD EPYC, Intel Xeon).", "r²SCAN relaxation, 127 runs (164 atoms): 127 to 850 s each on 16 vCPUs (AMD EPYC, Intel Xeon).", "HSE06 single point, 4 runs (164 atoms): 457 to 719 s each on 16 vCPUs (AMD EPYC)."]}